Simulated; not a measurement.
{"formula": "RbLuCdSe3", "space_group": "Cmcm", "property": "refractive index and optical absorption", "method": {"name": "r²SCAN+rVV10 by independent particles, moved to HSE06's gap, without excitons, local fields, phonons or spin–orbit coupling", "program": "dft", "known_error": "In our tests on 54 crystals with direct gaps over 1.2 eV, it missed the refractive index measured below the gap by 3% on average, while Abbe numbers were about a quarter too high, and absorption near the edge was often only half the measured."}, "notes": ["The onsets share the error of HSE06's gap. In our tests on 150 semiconductors to which it gave 1 to 4 eV, HSE06 missed the measured gap by 0.3 eV on average, and was up to about 1 eV too narrow in ionic ones.", "The remaining notes are on the crystal's structure and ground state.", "The gap in r²SCAN+rVV10 is typically 20 to 30% too narrow, by our tests."], "caution": "Some of these results are doubtful; see the notes after them.", "structure": {"cell": {"a": 4.167, "b": 15.123, "c": 10.91}, "sites": [["Rb", "4c", 0, 0.2552, 0.25], ["Lu", "4a", 0, 0, 0], ["Cd", "4c", 0, 0.5433, 0.25], ["Se", "4c", 0, 0.9352, 0.25], ["Se", "8f", 0, 0.3752, 0.5423]], "relaxed_in": "r²SCAN+rVV10", "starting_structure": "a calculated one from the Open Quantum Materials Database"}, "values": {"refractive_index_at_long_wavelengths": 2.34, "electronic_permittivity": 5.45, "refractive_index_at_589_nm": 2.48, "refractive_index_at_589_nm_by_polarisation": {"along a": 2.51, "along b": 2.37, "along c": 2.55}, "birefringence_at_long_wavelengths": 0.139, "birefringence_at_589_nm": 0.177, "abbe_number": 12, "onset_of_direct_absorption_at_1_per_μm_eV": 3.13, "onset_above_band_gap_eV": 0.12, "onset_of_direct_absorption_at_10_per_μm_eV": 3.61, "direct_absorption_at_589_nm_per_μm": 0, "efficiency_of_an_ideal_solar_cell_0.5_μm_thick_by_direct_absorption_percent": 3.5}, "ground_state": {"method": "r²SCAN+rVV10", "program": "dft", "energy_above_hull_meV_per_atom": 30, "magnetic_order": "none"}, "notes_on_the_results": {"notes": ["Every transition is moved up by 0.45 eV, which makes the least direct gap 3.01 eV, as in HSE06. That is also its band gap.", "The transition across r²SCAN+rVV10's least direct gap, at Γ, is allowed: its Kane energy 2|p|²/m is 2.17 eV, as a mean over polarisations (6.5 along a, 0.00 along b and 0.00 along c). Another strong transition lies only 0.12 eV higher, and isn't counted.", "Some polarisation reaches 1 per μm at 3.04 eV, and at 3.15 eV all of them do, a spread of 0.11 eV. By axis, it is first reached at 3.04 eV along a, 3.15 eV along b and 3.14 eV along c.", "Up to 10 eV, the mean ε₂, smoothed by 0.1 eV, has peaks of 9.1 at 4.8 eV and 7.0 at 7.4 eV.", "Sunlight (AM1.5G) offers 1.8 mA/cm² above the band gap of 3.01 eV, of which a film 500 nm thick on a mirror, with no reflection at its front, absorbs 1.4. With only the radiative loss of a perfect absorber with that gap, a film's efficiency would be 3.5%.", "Spin–orbit coupling, which is left out, narrows the least direct gap by 0.13 eV, and may move the onsets by as much."]}, "run_times": {"this_property": ["HSE06 single point with band energies (12 atoms, 48 k-points, bands at 1 k-point): 34 s on 16 vCPUs (Intel Xeon).", "r²SCAN+rVV10 single point with independent-particle optics (12 atoms, 81 k-points, 174 bands, k·p interpolation between the k-points): 3.0 min on 4 vCPUs (Intel Xeon).", "r²SCAN+rVV10 single point with independent-particle optics (12 atoms, 81 k-points, 1 k-point for the optics, 37 empty bands): 74 s on 4 vCPUs (Intel Xeon).", "Together these used 26 vCPU-minutes."]}}